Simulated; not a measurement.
{"formula": "Sc6GeAs2S3", "space_group": "C2/m", "property": "electric field gradients and quadrupole couplings", "method": {"name": "r²SCAN", "program": "dft", "known_error": "In our tests on 74 crystals, 83 quadrupole couplings of various elements lay typically 10% from the measured ones, and within 25% four times in five, though small ones can be far off."}, "notes": ["The gradients are for atoms at rest. Vzz is the tensor's principal value of largest size. A coupling is the size of eQVzz/h, for the isotope's tabulated quadrupole moment Q (Stone, IAEA, INDC(NDS)-0833, 2021). A site's number counts its element's sites in the structure's order."], "caution": "Some of these results are doubtful; see the notes after them.", "values": {"sites": {"Sc1": {"Vzz_1e21_V_per_m2": -0.91, "asymmetry": 0.22, "isotope": "45Sc", "quadrupole_coupling_size_MHz": 4.82, "highest_NQR_line_MHz": 1.03}, "Sc2": {"Vzz_1e21_V_per_m2": 0.16, "asymmetry": 0.13, "isotope": "45Sc", "quadrupole_coupling_size_MHz": 0.877, "highest_NQR_line_MHz": 0.188}, "Sc3": {"Vzz_1e21_V_per_m2": 0.92, "asymmetry": 0.32, "isotope": "45Sc", "quadrupole_coupling_size_MHz": 4.89, "highest_NQR_line_MHz": 1.04}, "Ge": {"Vzz_1e21_V_per_m2": -0.68, "asymmetry": 0.66, "isotope": "73Ge", "quadrupole_coupling_size_MHz": 3.2, "highest_NQR_line_MHz": 0.514}, "As": {"Vzz_1e21_V_per_m2": 0.56, "asymmetry": 0.04, "Vzz_axis": "at 52° to its shortest bond (to Sc)", "isotope": "75As", "quadrupole_coupling_size_MHz": 4.24, "highest_NQR_line_MHz": 2.12}, "S1": {"Vzz_1e21_V_per_m2": -1.08, "asymmetry": 0.03, "isotope": "33S", "quadrupole_coupling_size_MHz": 1.82, "highest_NQR_line_MHz": 0.909}, "S2": {"Vzz_1e21_V_per_m2": -0.98, "asymmetry": 0.03, "isotope": "33S", "quadrupole_coupling_size_MHz": 1.64, "highest_NQR_line_MHz": 0.82}}}, "structure": {"cell": {"a": 16.535, "b": 3.787, "c": 7.585, "beta": 103.34}, "sites": [["Sc", "4i", 0.1652, 0, 0.0815], ["Sc", "4i", 0.1668, 0, 0.5832], ["Sc", "4i", 0.4992, 0, 0.2477], ["Ge", "2a", 0, 0, 0], ["As", "4i", 0.3332, 0, 0.6664], ["S", "2c", 0, 0, 0.5], ["S", "4i", 0.3324, 0, 0.1674]], "relaxed_in": "r²SCAN", "starting_structure": "a calculated one from the Alexandria database"}, "ground_state": {"method": "r²SCAN", "program": "dft", "energy_above_hull_meV_per_atom": 12, "magnetic_order": "none"}, "notes_on_the_results": {"notes": ["At As, a coarser mesh of k-points changes the gradient by 17%.", "By Löwdin's projections, As's p orbital along the axis of Vzz holds 1.40 electrons, and the two across it 1.38 each on average. These counts move charge from anions to cations, so they compare only between sites with like neighbours, and to about 0.03 electron. In our tests an imbalance of under 0.2 electron followed the gradient poorly.", "At Sc1, Sc2, Sc3, Ge, S1 and S2, a coarser mesh of k-points may change the gradient by up to a quarter, or by 0.04 × 10²¹ V/m² where it is small."]}, "run_times": {"this_property": ["r²SCAN single point with electric field gradients, 2 runs (12 atoms): 13 s (450 k-points) and 24 s (972 k-points) on 16 vCPUs (AMD EPYC).", "r²SCAN single point (12 atoms, 450 k-points): 21 s on 16 vCPUs (AMD EPYC).", "Together these used 15 vCPU-minutes."]}}